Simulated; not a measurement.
{"formula": "Y2SbTe", "space_group": "R3m", "property": "plasma frequency and Fermi velocity", "method": {"name": "r²SCAN+rVV10", "program": "The DFT code and BoltzTraP2 26.3.1", "known_error": "In our tests on 28 metals, its plasma frequencies missed the measured ones by 13% in the median and were mostly too high, most of all in the magnets Fe and FeSn, at 1.7 and 2.6 times the measured."}, "notes": ["BoltzTraP2 interpolated the bands from 208 irreducible k-points. The sums over the Fermi surface are at 300 K, without spin–orbit coupling. The plasma frequency is Drude's, unscreened. All electrons are taken to have one mean free path λ, which isn't calculated. Correlations that make electrons heavier are left out."], "structure": {"cell": {"a": 4.271, "c": 22.541}, "sites": [["Y", "3a", 0, 0, 0], ["Y", "3a", 0, 0, 0.1787], ["Sb", "3a", 0, 0, 0.5877], ["Te", "3a", 0, 0, 0.7573]], "relaxed_in": "r²SCAN+rVV10", "starting_structure": "a calculated one from the Alexandria database"}, "values": {"plasma_frequency_eV": 2.92, "rms_fermi_velocity_1e5_m_per_s": 3.76, "resistivity_times_mean_free_path_1e-16_ohm_m2": 23.3, "lowest_plasma_frequency_eV": 1.67, "highest_plasma_frequency_eV": 3.37, "resistivity_times_mean_free_path_along_best_axis_1e-16_ohm_m2": 18.0, "resistivity_times_mean_free_path_along_worst_axis_1e-16_ohm_m2": 56.8}, "ground_state": {"method": "r²SCAN+rVV10", "program": "dft", "energy_above_hull_meV_per_atom": 64, "magnetic_order": "none"}, "notes_on_the_results": {"notes": ["The plasma frequency is 3.37 eV in the ab plane and 1.67 along c, with a root mean square of 2.92. On their own k-mesh, these sums have 0.68 states per eV and atom at the Fermi level.", "The resistivity times λ is 18.0 × 10⁻¹⁶ Ω m² in the ab plane and 56.8 along c, with a harmonic mean of 23.3.", "The remaining notes are on the crystal's structure and ground state.", "The crystal lies 64 meV per atom above another structure of this formula, one built by analogy with a form of Tm₂SbTe, in space group R-3m."]}, "run_times": {"this_property": ["r²SCAN+rVV10 single point with band energies, 2 runs (4 atoms, 400 k-points): 18 s (bands at 80 k-points) and 25 s (bands at 208 k-points) on 4 vCPUs (Intel Xeon).", "r²SCAN+rVV10 single point with band energies (4 atoms, 400 k-points, bands at 320 k-points): 11 s on 16 vCPUs (Intel Xeon).", "BoltzTraP2, band interpolation and Boltzmann transport, 2 runs (4 atoms, 1 band): 2 s (80 irreducible k-points) and 2 s (208 irreducible k-points) on 4 vCPUs (AMD EPYC).", "Together these used 6.1 vCPU-minutes."]}}